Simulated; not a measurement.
{"formula": "Na2LiTlBr4", "space_group": "Cmcm", "property": "electric field gradients and quadrupole couplings", "method": {"name": "r²SCAN+rVV10", "program": "dft", "known_error": "In our tests on 74 crystals, 83 quadrupole couplings of various elements lay typically 10% from the measured ones, and within 25% four times in five, though small ones can be far off."}, "notes": ["The gradients are for atoms at rest. Vzz is the tensor's principal value of largest size. A coupling is the size of eQVzz/h, for the isotope's tabulated quadrupole moment Q (Stone, IAEA, INDC(NDS)-0833, 2021). A site's number counts its element's sites in the structure's order.", "Spin–orbit coupling is left out, which can move the gradients at and beside Tl. In our tests it moved some heavy elements' by next to nothing, and Bi's in Bi₂Se₃ by over half.", "We haven't compared a gradient at Tl with measurement, so the known error doesn't cover it.", "The remaining notes are on the crystal's structure and ground state.", "Without spin–orbit coupling, the gap in r²SCAN+rVV10 of a halide of Tl or Pb is typically about 10% too narrow.", "With spin–orbit coupling a gap in r²SCAN+rVV10 is usually too narrow, so it needn't be nearer the real one than the gap without."], "caution": "Some of these results are doubtful; see the notes after them.", "values": {"sites": {"Na": {"Vzz_1e21_V_per_m2": 0.23, "asymmetry": 0.22, "isotope": "23Na", "quadrupole_coupling_size_MHz": 0.589, "highest_NQR_line_MHz": 0.297}, "Li": {"Vzz_1e21_V_per_m2": 0.007, "asymmetry": 0.37, "isotope": "7Li", "quadrupole_coupling_size_MHz": 0.0069, "highest_NQR_line_MHz": 0.0035}, "Tl": {"Vzz_1e21_V_per_m2": 2.72, "asymmetry": 0.74}, "Br1": {"Vzz_1e21_V_per_m2": -2.52, "asymmetry": 0.53, "Vzz_axis": "at 86° to its shortest bond (to Na)", "isotope": "79Br", "quadrupole_coupling_size_MHz": 18.8, "highest_NQR_line_MHz": 9.82}, "Br2": {"Vzz_1e21_V_per_m2": -4.2, "asymmetry": 0.97, "Vzz_axis": "along c", "isotope": "79Br", "quadrupole_coupling_size_MHz": 31.4, "highest_NQR_line_MHz": 18.0}, "Br3": {"Vzz_1e21_V_per_m2": 1.62, "asymmetry": 0.8, "Vzz_axis": "at 35° to its shortest bond (to Li)", "isotope": "79Br", "quadrupole_coupling_size_MHz": 12.1, "highest_NQR_line_MHz": 6.65}}}, "structure": {"cell": {"a": 4.234, "b": 14.358, "c": 14.499}, "sites": [["Na", "8f", 0, 0.3723, 0.0503], ["Li", "4c", 0, 0.8429, 0.25], ["Tl", "4c", 0, 0.1173, 0.25], ["Br", "4a", 0, 0, 0], ["Br", "4c", 0, 0.4355, 0.25], ["Br", "8f", 0, 0.2623, 0.6163]], "relaxed_in": "r²SCAN+rVV10", "starting_structure": "a calculated one from the Alexandria database"}, "ground_state": {"method": "r²SCAN+rVV10", "program": "dft", "energy_above_hull_meV_per_atom": 26, "magnetic_order": "none"}, "notes_on_the_results": {"notes": ["By Löwdin's projections, Br1's p orbital along the axis of Vzz holds 1.91 electrons, and the two across it 1.91 each on average; Br2's p orbital along the axis of Vzz holds 1.92 electrons, and the two across it 1.86 each on average; Br3's p orbital along the axis of Vzz holds 1.89 electrons, and the two across it 1.87 each on average. These counts move charge from anions to cations, so they compare only between sites with like neighbours, and to about 0.03 electron. In our tests an imbalance of under 0.2 electron followed the gradient poorly.", "Where the asymmetry is near 1, Vzz's sign and axis say little."]}, "run_times": {"this_property": ["r²SCAN+rVV10 single point with electric field gradients (16 atoms, 96 k-points): 11 s on 16 vCPUs (Intel Xeon).", "r²SCAN+rVV10 single point (16 atoms, 96 k-points): 13 s on 16 vCPUs (Intel Xeon).", "Together these used 6.4 vCPU-minutes."]}}